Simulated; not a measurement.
{"formula": "V3Mo", "space_group": "Fm-3m", "property": "Bader charges", "method": {"name": "r²SCAN, with Bader's analysis of the density", "program": "our DFT code", "known_error": "In our tests on over 100 crystals, our DFT code's and VASP's mean charges of an element differed by 0.01 e in the median, and by about 0.3 e at most, in perchlorates, where our DFT code's match a calculation with all the electrons."}, "notes": ["Sites are numbered by element in the order of the structure's list, and are given only where an element's atoms differ by 0.05 e or more.", "A Bader charge is not an oxidation state: in a salt it's usually smaller, and in an alloy it also counts how the atoms share the space.", "Our own script averages the atoms' charges, and gives any maximum of the density on a bond between two like atoms of a non-metal or metalloid to those atoms.", "Electrons between the atoms, as in an electride, count as an atom's unless the density has a maximum there."], "caution": "The crystal's structure or ground state is in some doubt; see the notes after the results.", "structure": {"cell": {"a": 6.06}, "sites": [["V", "4a", 0, 0, 0], ["V", "8c", 0.25, 0.25, 0.25], ["Mo", "4b", 0.5, 0.5, 0.5]], "relaxed_in": "r²SCAN", "starting_structure": "a calculated one from the Open Quantum Materials Database"}, "values": {"mean_charges_e": {"V": 0.37, "Mo": -1.12}, "charges_of_unlike_sites_e": {"V1": 0.33, "V2": 0.4}, "mean_basin_volumes_Å3": {"V": 12.0, "Mo": 19.6}}, "ground_state": {"method": "r²SCAN", "program": "our DFT code", "energy_above_hull_meV_per_atom": 14, "magnetic_order": "antiferromagnetic"}, "notes_on_the_results": {"notes": ["The remaining notes are on the crystal's structure and ground state.", "Another structure of this formula, one from OQMD in space group Cmcm, lies 6 meV per atom below the crystal.", "DFT often gives a metal weak moments that the real one lacks, so this one's may not be real.", "In its magnetic order, a distortion strains the crystal by up to 1.2%, which is averaged out in the structure that is given."]}, "run_times": {"this_property": ["Our DFT code, r²SCAN single point with Bader charges (8 atoms, 2,048 k-points, spin-polarised): 27 s on 16 vCPUs (AMD EPYC)."]}}